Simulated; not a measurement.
{"formula": "SrGa2O4", "space_group": "P2_1/c", "property": "point defect", "of": {"defect": "Mn on Ga's site", "site": ["Ga", "4e", 0.4025, 0.6348, 0.593]}, "method": {"name": "r²SCAN supercell at one k-point, searched from several starting structures in PBEsol, corrected for its size, and set against HSE06's band edges", "program": "VASP 6.6.1, with our DFT code for the band edges and the permittivity, and pydefect 0.10.1 for the correction", "known_error": "Twenty-nine levels of Ti to Cu, nearly all in tetrahedral semiconductors, were 0.2 eV from measured ones on average, but both in gaps of over 3.5 eV were 0.8 too high; formation energies were 0.5 eV off for Schottky and Frenkel pairs, nearly all in halides, and a like calculation of neutral oxygen vacancies was 0.8 eV off."}, "notes": ["Only the nearest neighbours are listed, so longer bonds may be left out. An element's sites are numbered in the order in which the structure lists them.", "The remaining notes are on the crystal's structure and ground state.", "The gap in r²SCAN is typically 20 to 30% too narrow, by our tests."], "caution": "Some of these results are doubtful; see the notes after them.", "values": {"stable_charges": null, "transition_levels": null, "formation_energy_with_fermi_level_at_valence_band_top_eV": null, "formation_energy_with_fermi_level_in_mid_gap_eV": null}, "structure": {"cell": {"a": 8.119, "b": 10.752, "c": 12.002, "beta": 131.05}, "sites": [["Sr", "4e", 0.2035, 0.1532, 0.1994], ["Sr", "4e", 0.2208, 0.6089, 0.2256], ["Ga", "4e", 0.1683, 0.1144, 0.905], ["Ga", "4e", 0.2585, 0.6142, 0.9296], ["Ga", "4e", 0.3486, 0.1371, 0.5677], ["Ga", "4e", 0.4025, 0.6348, 0.593], ["O", "4e", 0.0829, 0.5353, 0.7498], ["O", "4e", 0.1056, 0.2413, 0.4542], ["O", "4e", 0.1852, 0.7164, 0.4163], ["O", "4e", 0.2449, 0.5197, 0.0524], ["O", "4e", 0.3165, 0.0266, 0.0794], ["O", "4e", 0.3144, 0.1165, 0.8355], ["O", "4e", 0.4524, 0.135, 0.472], ["O", "4e", 0.4637, 0.7176, 0.7516]], "relaxed_in": "r²SCAN", "starting_structure": "a calculated one from the Materials Project"}, "ground_state": {"method": "r²SCAN", "program": "our DFT code", "energy_above_hull_meV_per_atom": 0, "magnetic_order": "none"}, "notes_on_the_results": {"notes": ["Charges from +4 to −2 were calculated, in a supercell of 112 atoms whose images lie 12.0 Å apart. There, at one mean-value k-point, away from Γ, VASP relaxed 168 defect structures with PBEsol, and then, with r²SCAN, the best at each charge that the defect held. A relaxation stops, often at its first step in the second functional, once it is predicted to gain under 4 meV more in the first or 8 meV in the second, and that gain is counted. One that runs out of steps may have up to 50 meV left. The size correction (after Kumagai and Oba) uses a static permittivity of 8.9 to 13.2 by axis. Each of three sites of Ga had its own search through the charges. The numbers here are for the site Ga4, on which the defect costs least in r²SCAN, to within 0.05 eV, at a charge of 0. Of the four sites that Ga has, only three were calculated.", "The band edges are HSE06's, by our DFT code, 4.5 eV apart. Aligned by the mean electrostatic potential, HSE06's valence-band top lies 0.80 eV below r²SCAN's, and its conduction-band bottom 0.33 eV above r²SCAN's, whose gap is 3.39 eV with the supercell's settings. Unless it is said below, a deep level stays put while those edges move, so its depth changes by that edge's shift.", "The defect's levels aren't settled, since at a charge of +4 a run didn't finish or didn't settle.", "The study goes on without counting those runs of the defect, so none of the numbers below is settled. That leaves no calculated state at a charge of +4, though one there may be stable. It may lie far lower, so any formation energy below may be far too high, and any charge beyond those that were calculated is a guess. As the Fermi level rises through the gap, the defect's charge goes from +2 to +1, then 0, then −1. (+2/+1) lies 1.16 eV above the valence-band top and 3.37 eV below the conduction-band bottom. (+1/0) lies 2.11 eV above the valence-band top and 2.42 eV below the conduction-band bottom. (0/−1) lies 3.38 eV above the valence-band top and 1.15 eV below the conduction-band bottom.", "At a charge of +2, with two unpaired electrons and 90% of the atoms' spin on one Mn, it has 4 O at 1.68 to 1.72 Å, where Ga had 4 O at 1.84 to 1.86 Å. At a charge of +1, with three unpaired electrons and 94% of the atoms' spin on one Mn, it has 4 O at 1.79 to 1.84 Å, where Ga had 4 O at 1.84 to 1.86 Å, and lies 0.4 Å off the site. At a charge of 0, with four unpaired electrons and 94% of the atoms' spin on one Mn, it has 5 O at 1.87 to 2.23 Å, where Ga had 4 O at 1.84 to 1.86 Å, and lies 0.5 Å off the site. At a charge of −1, with five unpaired electrons and 94% of the atoms' spin on one Mn, it has 4 O at 2.00 to 2.04 Å, where Ga had 4 O at 1.84 to 1.86 Å.", "Formation energy, not settled: 0.57 eV with the Fermi level in mid-gap (−2.70 eV at the valence-band top and −0.58 eV at the conduction-band bottom), under the conditions of growth that favour the defect most, with chemical potentials, counted from the elements at 0 K, of −1.47 eV for Mn and −1.50 eV for Ga, in equilibrium with solid Mn₃O₄, solid Sr₂Mn₂O₅ from the Materials Project and solid SrMnO₃ from the Materials Project. Where the energy is below zero, the defect would form until it had moved the Fermi level.", "At a charge of +1 the defect can capture an electron from the conduction-band bottom, which frees 2.42 eV. Its luminescence isn't settled, since its levels aren't, so these numbers are only for information. The atoms then move, by 3.5 amu^½ Å in mass-weighted distance, and give 1.39 eV to phonons, so the emission peaks at 1.02 eV. Of that relaxation, 0.38 eV is the correction for the cell's size, mostly for the ions' polarisation beyond it. The motion and its forces are only those within the cell. By the forces that set off that motion, the phonons' mean energy is 75 meV, and so the Huang–Rhys factor is 19. That makes the band 0.76 eV wide at half its height in the cold, and 0.80 eV at 300 K. The two states' parabolas cross 0.19 eV up, which is the classical barrier to capture without light. Any error in HSE06's gap passes into these energies.", "At a charge of +4 and +2 at least one starting structure didn't settle, or rearranged the whole cell, and is left out. Where Mn has a partly filled d or f shell, its levels are less sure, since r²SCAN misplaces such a shell.", "The levels on the other sites are only for information, and are from r²SCAN's energies, counted from HSE06's valence-band top. On Ga2 it costs 0.08 eV more in mid-gap, and has (+2/+1) at 1.30 eV; (+1/0) at 2.33 eV; (0/−1) at 3.46 eV. On Ga3 it costs 0.17 eV more in mid-gap, and has (+3/+2) at 0.66 eV; (+2/+1) at 1.36 eV; (+1/0) at 2.34 eV; (0/−1) at 3.34 eV, though that isn't settled. On Ga3 the levels aren't settled, since at a charge of +4 a run didn't finish or didn't settle. So a lower state on another site may have been missed."]}, "run_times": {"this_property": ["Our DFT code, r²SCAN single point (56 atoms, 16 k-points): 11 s on 16 vCPUs (AMD EPYC).", "Our DFT code, HSE06 single point with band energies (56 atoms, 8 k-points, bands at 5 k-points): 5.8 min on 32 vCPUs (AMD EPYC).", "Our DFT code, r²SCAN single point with band energies (56 atoms, 36 k-points, bands at 4 k-points): 20 s on 16 vCPUs (AMD EPYC).", "Our DFT code, r²SCAN DFPT Γ-point phonons, permittivity and Born charges with their ground state (56 atoms, 16 k-points, further k-points of its own for the field's response): 9.4 min on 16 vCPUs (AMD EPYC).", "pydefect, finite-size charge corrections, 146 runs: 2 to 4 s each on 4 vCPUs, summing to 5.9 min.", "Its runs, timed or not, include those on the perfect crystal, and any on an element, but not those behind its hull of competing phases."]}}